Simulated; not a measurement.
{"formula": "CoNi3P2", "space_group": "Ibam", "property": "relaxed structure and formation energy", "method": {"name": "r²SCAN", "program": "dft", "known_error": "On compounds other than oxides and halides in our tests, it missed measured formation enthalpies by 0.06 eV per atom and volumes by 1.6% on average. Its competing phases and elements may have used any of our builds. Put on one zero, their energies agreed within 0.13 meV per atom in nine of ten, but about one magnetic run in fifty ended in another state."}, "notes": ["A learned potential took the relaxation's first steps, and DFT finished it. No distortion of lower symmetry was looked for, except any that an order of spins or orbitals brings, so the crystal may be unstable against one.", "The hull is built from a list of measured and predicted phases of these elements, in the same method. Most of those were relaxed by a learned potential and then loosely by DFT, which in a few left the potential's cell as it was.", "In our tests the cohesive energies of 22 transition metals missed by 0.4 eV per atom on average, and a compound carries its elements' errors in proportion.", "The states at the Fermi level are averaged over about 0.1 eV.", "A label such as Ni1 counts that element's sites, in the structure's order.", "Our list of phases has no other structure of this formula, so none was compared.", "r²SCAN puts the magnetic metals Cr, Fe and Co too low in energy beside many of their compounds, so one that has been made can seem unstable, most of all where that element is among its competing phases. In our tests, the formation energies of CoSb, Co₂P, Zr₂Co, HfCo₂, FeGe, FeSi and Cr₃Si lay about 0.1 to 0.2 eV per atom above measured ones, but those of Pt's alloys with Cr or Fe (CrPt₃, FePt, FePt₃ and Fe₃Pt) lay about as far below."], "structure": {"cell": {"a": 4.879, "b": 11.067, "c": 4.914}, "sites": [["Co", "4a", 0, 0, 0.25], ["Ni", "4b", 0.5, 0, 0.25], ["Ni", "8j", 0.2489, 0.319, 0], ["P", "8j", 0.2394, 0.1262, 0]], "relaxed_in": "r²SCAN", "before_relaxation": {"source": "a calculated one from the Alexandria database", "space_group": "Ibam", "cell": {"a": 4.911, "b": 11.22, "c": 4.944}, "sites": [["Co", "4a", 0, 0, 0.25], ["Ni", "4b", 0.5, 0, 0.25], ["Ni", "8j", 0.2478, 0.3181, 0], ["P", "8j", 0.2394, 0.1262, 0]]}}, "values": {"formation_energy_eV_per_atom": -0.459, "energy_above_hull_meV_per_atom": 58, "cohesive_energy_eV_per_atom": 4.7, "band_gap_eV": 0.0, "states_at_fermi_level_per_eV_per_atom": 0.51, "unenhanced_sommerfeld_coefficient_mJ_per_K2_per_mol_of_atoms": 1.21, "density_g_per_cm3": 7.43, "volume_Å3_per_atom": 11.06, "magnetic_order": "none", "dimensions_of_bonding": 3, "is_polar": false, "nearest_neighbours_Å": {"Ni–P": 2.13, "Co–P": 2.2}, "neighbours": {"Co": "4 P at 2.20 Å, 6 Ni (2 at 2.44 and 4 at 2.65 Å) and 2 Co at 2.46 Å [CoP₄ tetrahedron, angles 101 to 116°]", "Ni1": "4 P at 2.25 Å, 2 Co at 2.44 Å and 6 Ni (2 at 2.46 and 4 at 2.65 Å) [NiP₄ tetrahedron, angles 103 to 114°]", "Ni2": "5 P (1 at 2.13 and 4 at 2.47 to 2.56 Å), 2 Ni at 2.65 Å and 2 Co at 2.65 Å", "P": "7 Ni at 2.13 to 2.56 Å and 2 Co at 2.20 Å"}, "lowest_mixture_of_other_formulas": [{"formula": "Ni2P", "space_group": "Fm-3m", "share_of_atoms": 0.5, "formation_energy_eV_per_atom": -0.524, "structure_is_from": "Alexandria"}, {"formula": "CoNiP", "space_group": "P-62m", "share_of_atoms": 0.5, "formation_energy_eV_per_atom": -0.51, "structure_is_from": "the Materials Project"}], "energy_above_that_mixture_meV_per_atom": 58}, "notes_on_the_results": {"notes": ["Through its 4 P, Co shares edges with 2 Co and 6 Ni, and corners with 16 Ni. Through its 4 P, Ni1 shares edges with 2 Co and 6 Ni, and corners with 4 Co and 12 Ni (Ni–P–Ni 127 to 134°). Through its 5 P, Ni2 shares edges with 2 Co and 10 Ni, and corners with 6 Co and 10 Ni (Ni–P–Ni 127 to 152°).", "The formation energy is relative to ferromagnetic fcc Co (lower in r²SCAN than its usual form), ferromagnetic fcc Ni and black P (measured enthalpies usually start from red P or else from white P, which lies higher).", "The Ni₂P in the mixture lies 33 meV per atom below a measured form, which is in space group P-62m (COD 1537576).", "No lower state came from starting with parallel or opposed spins."]}, "run_times": {"relaxation_and_ground_state": ["The learned potential PET-OMat, first guess at the structure, which DFT may not use (12 atoms): 10 s on 4 vCPUs (AMD EPYC).", "r²SCAN single point, 7 runs (12 atoms): from 9 s (64 k-points, spin-polarised) to 36 s (245 k-points, spin-polarised, light settings) on 4 vCPUs (Intel Xeon), summing to 2.2 min.", "r²SCAN single point, 5 runs: from 9 s (12 atoms, 720 k-points) to 31 s (24 atoms, 128 k-points, spin-polarised, light settings) on 16 vCPUs (AMD EPYC), summing to 1.7 min.", "r²SCAN relaxation (12 atoms, 288 k-points, 5 steps): 10 s on 16 vCPUs (AMD EPYC).", "r²SCAN single point with band energies (12 atoms, 320 k-points, bands at 258 k-points): 14 s on 16 vCPUs (AMD EPYC).", "Together these used 43 vCPU-minutes."]}}